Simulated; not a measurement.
{"material": "amorphous Al₇₂La₂₈ oxide", "family": "amorphous high-κ oxides", "design": {"base": "Al", "second": "La", "second_percent": 28, "third": null, "third_percent": 0, "fourth": null, "fourth_percent": 0, "nitrogen": 0}, "nominal_atomic_percent": {"Al": 28.8, "La": 11.2, "O": 60.0}, "method": "One cell of this glass, which learned potentials quenched from the melt and DFT then relaxed. One cell's values scatter about the glass's. Springs kept the hot anions from pairing. So fast a quench leaves more disorder than a real glass has, and the composition may really crystallise or unmix. VASP then calculated the cells in r²SCAN+rVV10 at one k-point, without spin. A cell counts as relaxed if no force is over 0.15 eV/Å. A learned potential proposes how the ions follow a strain or a field, and directions in which it slides are pinned. That can leave one cell's modulus a fifth too high. The moduli are Voigt's averages, an upper bound. Neighbours are counted within 1.32 times the cation's usual distance to its three nearest anions, and their means are over the cations. The mean bond length averages each kind of bond's median. The formation energy is from the elements' crystals and molecules, whose runs had their own cutoff and k-meshes, with no correction. The electrons' responses are plain r²SCAN's. The spectrum is of independent electrons on a finer mesh, with the empty bands raised by HSE06's shift. Tauc's line is fitted where α is 30,000 to 200,000 per cm, and no gap is given where it ends well below the cells' lowest transitions. The index is at 633 nm, from ε∞ in a finite field, with that spectrum's dispersion.", "check_against_measurements": {"summary": "Against measurements on dense films and bulk glasses of oxides and oxynitrides, this method's mean error, and its root-mean-square error in a change, were: density 1% low and 5% (45 cases); Young's modulus 18% low and 21% (29 cases); index 1% high and 3% (34 cases); dielectric constant κ 3% low and 37% (76 cases); Tauc gap 13% low and 23% (31 cases, and 1 with no value). Over amorphous materials of all sorts, they were 1% high and 2% for 50 bond lengths, and 1% high and 13% for 53 coordination numbers. No formation energy or thermal conductivity was compared.", "properties": {"density": {"bar": "met", "least_change_taken_as_resolved": "12%"}, "Young's modulus": {"bar": "missed, with an error in a change of 21% (23% among films), against a bar of 11% and 64% for predicting no change", "least_change_taken_as_resolved": "26%"}, "refractive index": {"bar": "missed, with an error in a change of 4.1% among films, against a bar of 3.5% and 19% for predicting no change", "least_change_taken_as_resolved": "7%"}, "dielectric constant κ": {"bar": "missed, with an error in a change of 37% (45% among films), against a bar of 15% and 90% for predicting no change", "least_change_taken_as_resolved": "57%"}, "Tauc gap": {"bar": "missed, with an error in a change of 23%, against a bar of 9% and 39% for predicting no change", "least_change_taken_as_resolved": "26%"}, "mean bond length": {"bar": "missed, with an error in a change of 2.7% among films, against a bar of 2% and 22% for predicting no change", "least_change_taken_as_resolved": "4%"}, "mean coordination number": {"bar": "missed, with an error in a change of 13% (15% among films), against a bar of 10% and 69% for predicting no change", "least_change_taken_as_resolved": "17%"}}}, "atoms_in_the_cell": {"Al": 29, "La": 11, "O": 60}, "density_g_per_cm3": 4.317, "youngs_modulus_gpa": 121.197, "mean_coordination": 5.3, "mean_bond_length_angstrom": 2.085, "formation_energy_ev_per_atom": -3.395, "static_dielectric_constant": 12.234, "refractive_index": 1.806, "tauc_gap_ev": 6.079, "bulk_modulus_gpa": 84.528, "shear_modulus_gpa": 48.055, "electronic_dielectric_constant": 3.201, "hse06_gap_between_levels_at_gamma_ev": 5.456, "failures": [], "structure_from_the_learned_potential": {"cubic_cell_side_angstrom": 10.808, "positions_angstrom": {"Al": [[6.694, 7.634, 1.68], [0.165, 10.148, 1.732], [9.33, 6.369, 0.119], [5.261, 0.96, 9.441], [5.086, 9.034, 7.582], [7.743, 3.029, 9.302], [6.696, 0.916, 7.05], [2.353, 10.194, 5.943], [10.472, 8.444, 5.793], [6.469, 4.976, 0.558], [2.889, 7.828, 7.917], [1.156, 1.192, 10.236], [3.049, 9.066, 2.807], [4.083, 0.705, 1.051], [9.248, 2.989, 6.277], [4.084, 6.431, 1.902], [10.682, 2.557, 2.977], [0.472, 5.214, 6.296], [4.485, 8.754, 10.599], [6.058, 2.301, 1.989], [0.84, 1.65, 7.116], [5.938, 3.402, 5.969], [1.062, 6.361, 9.598], [7.432, 8.577, 6.301], [9.759, 3.356, 0.382], [3.839, 1.954, 7.09], [8.996, 8.302, 3.02], [7.452, 8.538, 9.52], [10.643, 3.956, 8.772]], "La": [[5.421, 10.503, 4.21], [4.449, 4.935, 8.572], [8.939, 0.544, 4.537], [8.178, 4.838, 3.634], [8.098, 0.141, 0.852], [1.096, 6.482, 3.31], [8.26, 5.959, 7.582], [10.462, 9.542, 8.756], [3.156, 3.365, 4.196], [5.078, 6.497, 5.108], [2.671, 3.699, 0.73]], "O": [[6.772, 4.451, 9.711], [5.57, 8.739, 5.846], [8.537, 2.243, 10.693], [10.061, 1.377, 6.466], [4.75, 5.354, 0.463], [2.321, 5.158, 9.708], [0.113, 5.641, 8.164], [4.295, 10.469, 10.346], [4.319, 10.163, 2.168], [9.493, 6.639, 3.028], [6.293, 4.842, 6.989], [6.879, 3.803, 1.774], [5.237, 1.465, 6.046], [0.46, 6.927, 5.631], [0.15, 10.735, 0.074], [7.719, 6.284, 0.988], [7.524, 2.401, 6.072], [6.725, 1.819, 8.602], [3.114, 10.067, 4.4], [6.719, 8.149, 7.971], [4.038, 2.126, 8.808], [3.358, 7.459, 3.518], [0.239, 6.621, 0.325], [10.28, 0.851, 2.506], [6.3, 8.482, 0.13], [1.365, 9.148, 2.429], [9.525, 4.755, 5.956], [7.296, 8.816, 2.822], [0.43, 2.888, 10.245], [3.613, 7.902, 1.024], [1.006, 0.741, 8.578], [9.718, 9.109, 4.365], [3.526, 6.475, 7.02], [7.014, 1.123, 2.914], [5.78, 4.146, 4.392], [4.335, 2.147, 2.317], [5.601, 10.626, 8.064], [2.987, 5.145, 2.49], [4.327, 8.037, 8.991], [2.399, 1.208, 6.312], [9.525, 9.148, 1.576], [9.037, 3.387, 8.111], [1.55, 2.757, 2.734], [2.552, 1.373, 0.429], [1.473, 4.728, 4.912], [8.779, 7.397, 9.609], [9.162, 8.414, 6.97], [1.44, 7.903, 8.852], [8.258, 10.068, 9.572], [9.489, 4.744, 10.175], [5.698, 6.588, 2.636], [7.444, 10.412, 6.066], [0.735, 9.706, 6.36], [3.319, 9.334, 7.113], [9.926, 3.812, 2.004], [9.613, 2.798, 4.366], [5.767, 1.409, 0.393], [7.464, 6.963, 5.467], [0.787, 3.401, 7.334], [4.079, 3.593, 6.506]]}}, "structure_relaxed_by_dft": {"cubic_cell_side_angstrom": 10.795, "positions_angstrom": {"Al": [[6.675, 7.631, 1.673], [0.158, 10.132, 1.728], [9.324, 6.368, 0.142], [5.254, 0.961, 9.426], [5.073, 9.015, 7.568], [7.74, 3.024, 9.286], [6.688, 0.911, 7.039], [2.349, 10.19, 5.926], [10.456, 8.431, 5.778], [6.47, 4.972, 0.556], [2.872, 7.827, 7.917], [1.161, 1.194, 10.231], [3.044, 9.045, 2.799], [4.086, 0.698, 1.057], [9.239, 2.987, 6.277], [4.078, 6.42, 1.911], [10.666, 2.556, 2.974], [0.479, 5.215, 6.289], [4.476, 8.745, 10.593], [6.058, 2.298, 2.003], [0.847, 1.658, 7.112], [5.926, 3.39, 5.965], [1.054, 6.364, 9.6], [7.414, 8.55, 6.279], [9.753, 3.365, 0.39], [3.829, 1.962, 7.09], [8.97, 8.294, 3.011], [7.446, 8.526, 9.502], [10.645, 3.963, 8.77]], "La": [[5.429, 10.479, 4.179], [4.446, 4.931, 8.569], [8.941, 0.543, 4.549], [8.149, 4.829, 3.652], [8.087, 0.145, 0.836], [1.081, 6.461, 3.286], [8.263, 5.948, 7.59], [10.442, 9.556, 8.732], [3.145, 3.336, 4.197], [5.064, 6.46, 5.118], [2.681, 3.697, 0.718]], "O": [[6.776, 4.453, 9.693], [5.562, 8.718, 5.83], [8.536, 2.248, 10.679], [10.05, 1.376, 6.478], [4.748, 5.342, 0.463], [2.304, 5.147, 9.693], [0.113, 5.649, 8.152], [4.299, 10.459, 10.333], [4.331, 10.122, 2.151], [9.46, 6.629, 3.009], [6.287, 4.833, 6.979], [6.878, 3.798, 1.772], [5.226, 1.478, 6.036], [0.468, 6.92, 5.617], [0.145, 10.726, 0.071], [7.697, 6.286, 0.976], [7.516, 2.398, 6.069], [6.72, 1.815, 8.591], [3.111, 10.063, 4.38], [6.703, 8.126, 7.958], [4.042, 2.152, 8.807], [3.358, 7.438, 3.514], [0.252, 6.593, 0.359], [10.253, 0.849, 2.498], [6.292, 8.475, 0.119], [1.356, 9.129, 2.426], [9.516, 4.752, 5.946], [7.273, 8.818, 2.818], [0.435, 2.884, 10.238], [3.603, 7.883, 1.025], [1.038, 0.751, 8.571], [9.698, 9.094, 4.353], [3.525, 6.474, 7.026], [7.025, 1.115, 2.917], [5.769, 4.131, 4.381], [4.343, 2.098, 2.354], [5.575, 10.616, 8.041], [2.986, 5.124, 2.485], [4.315, 8.033, 8.985], [2.397, 1.219, 6.289], [9.501, 9.136, 1.566], [9.037, 3.388, 8.103], [1.548, 2.742, 2.72], [2.558, 1.367, 0.439], [1.468, 4.717, 4.898], [8.791, 7.409, 9.615], [9.141, 8.392, 6.953], [1.424, 7.906, 8.854], [8.235, 10.067, 9.535], [9.487, 4.75, 10.162], [5.696, 6.574, 2.636], [7.434, 10.39, 6.059], [0.723, 9.709, 6.335], [3.31, 9.321, 7.096], [9.922, 3.829, 2.015], [9.608, 2.792, 4.372], [5.754, 1.427, 0.395], [7.446, 6.937, 5.439], [0.792, 3.409, 7.322], [4.071, 3.601, 6.499]]}}, "run_times": ["melt and quench on the learned potential PET-MAD-S 1.6 (with VASP's single points, to correct its pressure), 6 runs (100 atoms): 5,888 to 8,168 s each on 4 vCPUs (AMD EPYC).", "r²SCAN+rVV10 relaxation in VASP, 6 runs (100 atoms): 204 to 1,086 s each on 16 vCPUs (AMD EPYC, Intel Xeon).", "r²SCAN response to a field in VASP, 4 runs (100 atoms): 773 to 2,536 s each on 16 vCPUs (AMD EPYC, Intel Xeon).", "r²SCAN+rVV10 force constants in VASP, 4 runs (100 atoms): 565 to 877 s each on 16 vCPUs (AMD EPYC, Intel Xeon).", "r²SCAN+rVV10 elastic constants in VASP, 5 runs (100 atoms): 824 to 1,664 s each on 16 vCPUs (AMD EPYC, Intel Xeon).", "HSE06 levels in VASP, 4 runs (100 atoms): 217 to 253 s each on 16 vCPUs (AMD EPYC, Intel Xeon).", "r²SCAN optical spectrum in VASP, 4 runs (100 atoms): 482 to 874 s each on 16 vCPUs (AMD EPYC, Intel Xeon).", "r²SCAN+rVV10 elastic constants in VASP, with no result: 1,528 s on 16 vCPUs (AMD EPYC)."]}